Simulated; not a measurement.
{"formula": "TlCo2PaO6", "space_group": "Cmcm", "property": "band gap", "method": {"name": "HSE06, without phonons or spin–orbit coupling, but for the values that name the coupling", "program": "dft", "known_error": "In our tests on 44 magnetic insulators of 3d metals, HSE06 missed the measured gap, mostly an edge of absorption, by 0.7 eV on average, and was usually too wide."}, "notes": ["Whether the gap is direct is judged in the zone of the magnetic cell, which is twice as large as the crystal's primitive cell and folds its bands.", "Excitations within a partly filled d shell can absorb light far below this gap.", "That is with the moments along c, and is only an estimate, since a magnet's band edges may be other states in the two methods.", "The remaining notes are on the crystal's structure and ground state.", "Few compounds of Pa have been made, so a missing competing phase is likelier than usual.", "r²SCAN+U can choose the wrong magnetic order, or give one to a crystal that really has none."], "caution": "The crystal's structure or ground state is in some doubt; see the notes after the results.", "structure": {"cell": {"a": 8.289, "b": 12.104, "c": 6.965}, "sites": [["Tl", "4c", 0, 0.1345, 0.25], ["Co", "8g", 0.169, 0.3883, 0.25], ["Pa", "4c", 0, 0.6585, 0.25], ["O", "8f", 0, 0.3486, 0.0663], ["O", "8g", 0.1815, 0.784, 0.25], ["O", "8g", 0.1914, 0.5349, 0.25]], "relaxed_in": "r²SCAN+U (U = 2.3 eV on Co)", "starting_structure": "a calculated one from the Alexandria database"}, "values": {"band_gap_eV": 3.32, "gap_type": "indirect, but nearly direct", "least_direct_gap_eV": 3.33, "band_gap_with_spin_orbit_eV": 3.2, "sizes_of_the_largest_moments_within_atomic_spheres_μB": {"Co": 2.84, "O": 0.23}}, "ground_state": {"method": "r²SCAN+U", "program": "dft", "energy_above_hull_meV_per_atom": 190, "band_gap_eV": 2.2, "band_gap_with_spin_orbit_eV": 2.08, "magnetic_order": "antiferromagnetic"}, "notes_on_the_results": {"notes": ["The gap with spin–orbit coupling is HSE06's, less the 0.12 eV that the coupling takes from the gap in r²SCAN+U on this structure.", "The remaining notes are on the crystal's structure and ground state.", "The crystal's relaxation began in space group C2/c with 20 atoms in the primitive cell, and ended within 0.03 Å of the higher symmetry of space group Cmcm.", "The ground state's band edges weren't searched for again with spin–orbit coupling, so its gap with that may be too wide."]}, "run_times": {"this_property": ["HSE06 single point with band energies (40 atoms, 12 k-points, bands at 9 k-points, spin-polarised): 24 min on 32 vCPUs (Intel Xeon)."]}}